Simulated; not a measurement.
{"formula": "Na2SnTeO6", "space_group": "P2_1/c", "property": "electric field gradients and quadrupole couplings", "method": {"name": "r²SCAN", "program": "dft", "known_error": "In our tests on 74 crystals, 83 quadrupole couplings of various elements lay typically 10% from the measured ones, and within 25% four times in five, though small ones can be far off."}, "notes": ["The gradients are for atoms at rest. Vzz is the tensor's principal value of largest size. A coupling is the size of eQVzz/h, for the isotope's tabulated quadrupole moment Q (Stone, IAEA, INDC(NDS)-0833, 2021). A site's number counts its element's sites in the structure's order.", "Spin–orbit coupling is left out, which can move the gradients at and beside Sn and Te. In our tests it moved some heavy elements' by next to nothing, and Bi's in Bi₂Se₃ by over half.", "The remaining notes are on the crystal's structure and ground state.", "A real form can lie above another if it is made at high pressure or temperature. DFT can also misrank two forms, as r²SCAN puts rutile above anatase, and hcp Co above bcc.", "The gap of an oxide of Zn, Cd, In or tetravalent Sn in r²SCAN is often half the real one."], "caution": "Some of these results are doubtful; see the notes after them.", "values": {"sites": {"Na": {"Vzz_1e21_V_per_m2": -0.82, "asymmetry": 0.31, "Vzz_axis": "at 48° to its shortest bond (to O)", "isotope": "23Na", "quadrupole_coupling_size_MHz": 2.07, "highest_NQR_line_MHz": 1.05}, "Sn": {"Vzz_1e21_V_per_m2": -1.43, "asymmetry": 0.97}, "Te": {"Vzz_1e21_V_per_m2": -1.17, "asymmetry": 0.82}, "O1": {"Vzz_1e21_V_per_m2": 14.4, "asymmetry": 0.17, "isotope": "17O", "quadrupole_coupling_size_MHz": 8.92, "highest_NQR_line_MHz": 2.66}, "O2": {"Vzz_1e21_V_per_m2": 14.4, "asymmetry": 0.18, "isotope": "17O", "quadrupole_coupling_size_MHz": 8.88, "highest_NQR_line_MHz": 2.65}, "O3": {"Vzz_1e21_V_per_m2": 14.4, "asymmetry": 0.22, "isotope": "17O", "quadrupole_coupling_size_MHz": 8.9, "highest_NQR_line_MHz": 2.64}}}, "structure": {"cell": {"a": 5.405, "b": 5.483, "c": 9.41, "beta": 125.07}, "sites": [["Na", "4e", 0.2406, 0.0409, 0.7498], ["Sn", "2a", 0, 0, 0], ["Te", "2d", 0.5, 0, 0.5], ["O", "4e", 0.1664, 0.1966, 0.4547], ["O", "4e", 0.2601, 0.7131, 0.4526], ["O", "4e", 0.3487, 0.0251, 0.2589]], "relaxed_in": "r²SCAN", "starting_structure": "a measured one from the Crystallography Open Database"}, "ground_state": {"method": "r²SCAN", "program": "dft", "energy_above_hull_meV_per_atom": 43, "magnetic_order": "none"}, "notes_on_the_results": {"notes": ["Where the asymmetry is near 1, Vzz's sign and axis say little.", "The remaining notes are on the crystal's structure and ground state.", "The crystal lies 43 meV per atom above another structure of this formula, one from our own calculations in space group R3."]}, "run_times": {"this_property": ["r²SCAN single point with electric field gradients (20 atoms, 200 k-points): 7 s on 16 vCPUs (AMD EPYC)."]}}